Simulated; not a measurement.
{"formula": "MnNb2O6", "space_group": "Pbcn", "property": "the electronic and static permittivities, Born charges and optical vibrations at Γ", "method": {"name": "the dielectric response, starting from the crystal as relaxed in HSEsol", "program": "our DFT code", "run_in": "HSEsol", "as_run": ["Our DFT code calculated the response to a field and the vibrations at Γ by perturbation theory in HSEsol, for the relaxed crystal, in its magnetic order. The force constants come from a coarser k-mesh than usual, on which soft polar vibrations come out too soft."], "by_quantity": ["birefringence: HSEsol, of the electrons alone, at long wavelengths; in size", "refractive index: HSEsol, of the electrons alone, at long wavelengths"], "in_general": "Perturbation theory gives the electronic permittivity and, except in most magnets, the Born charges. Where it can't take the ground state's functional, another stands in. Harmonic vibrations give the ions' part. Against measurements, r²SCAN's electronic permittivity was typically 5% off (HSE06's 2%), at worst 31% high or 66% low, and the top frequency 3%. Across 120 crystals, r²SCAN's static permittivity was typically 4% off below 20, and 21% above. Our DFT code gives the electrons' response and force constants. A repeat uses VASP. Our own scripts take slopes where runs give only forces or Berry phases, impose symmetry and sum rules, find the modes, and apply Gonze and Lee's formulas."}, "caution": "Some of these results are doubtful; see the notes after them.", "values": {"electronic_permittivity": 4.9, "static_permittivity": 22.0, "refractive_index": 2.213, "birefringence": 0.099, "lowest_optical_vibration_at_Γ_in_cm⁻¹": 69, "highest_vibration_at_Γ_without_the_longitudinal_shift_in_cm⁻¹": 903, "highest_vibration_at_Γ_with_the_longitudinal_shift_in_cm⁻¹": 908}, "structure": {"cell": {"a": 14.335, "b": 5.718, "c": 5.029}, "sites": [["Mn", "4c", 0, 0.1758, 0.25], ["Nb", "8d", 0.1622, 0.3192, 0.7581], ["O", "8d", 0.0819, 0.1176, 0.9038], ["O", "8d", 0.099, 0.4, 0.4382], ["O", "8d", 0.2441, 0.3734, 0.0864]], "relaxed_in": "HSEsol", "starting_structure": "a measured one from the Crystallography Open Database"}, "notes_on_the_results": {"notes": ["Our DFT code calculated the response to a field and the vibrations at Γ by perturbation theory in HSEsol, for the relaxed crystal, in its magnetic order. The force constants come from a coarser k-mesh than usual, on which soft polar vibrations come out too soft.", "Electronic permittivity ε∞, with the ions held: 4.88 along a, 4.69 along b and 5.13 along c, with a mean of 4.90. Well below the gap and above the vibrations, the mean gives a refractive index of 2.213, and the birefringence is 0.099.", "Born charges in e, as means over directions: Mn +2.85 (principal values +2.56, +2.59 and +3.40), Nb +6.12 (principal values +5.21, +6.07 and +7.09), O1 −2.27 (principal values −4.12, −1.53 and −1.16), O2 −2.56 (principal values −4.18, −2.35 and −1.15), O3 −2.72 (principal values −4.71, −2.45 and −0.99).", "Static permittivity, with the ions free and the cell held: 17.7 along a, 19.4 along b and 29.0 along c, with a mean of 22.0. Of the 17.1 that the ions add to the mean, 3.43 comes from the vibration at 244 cm⁻¹ (kinetic energy 56% O, 28% Mn and 16% Nb), 1.79 from that at 257 cm⁻¹ (51% Nb and 48% O) and 1.63 from that at 200 cm⁻¹ (54% Mn, 24% Nb and 22% O). The lowest vibration that adds 0.1 or more is at 132 cm⁻¹ (69% Nb and 27% Mn), and adds 0.15. The polar vibrations' mean frequency, weighted by what each adds and taken over inverse squares, is 244 cm⁻¹.", "Optical vibrations at Γ, without the longitudinal shift, run from 69 to 903 cm⁻¹, and number 105. The lowest one's kinetic energy is 71% Nb and 29% O, and the highest one's 85% O and 15% Nb. With the field that a long polar wave brings, the highest frequency in any direction is 908 cm⁻¹."]}, "run_times": {"this_calculation": ["Our DFT code, HSEsol DFPT Γ-point phonons with their ground state (36 atoms, 12 k-points, spin-polarised): 3.0 h on 32 vCPUs (Intel Xeon).", "Our DFT code, HSEsol single point (36 atoms, 12 k-points, spin-polarised): 10 min on 16 vCPUs (Intel Xeon).", "Our DFT code, HSEsol DFPT permittivity and Born charges with their ground state (36 atoms, 12 k-points, spin-polarised): 16 min on 32 vCPUs (AMD EPYC).", "Together these used 107 vCPU-hours."]}}